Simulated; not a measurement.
{"formula": "Ba7Bi2AsO2", "space_group": "I4/mmm", "property": "optical response and colour of a metal", "method": {"name": "r²SCAN+rVV10", "program": "dft", "known_error": "In our tests on 21 metals, its reflectance near 633 nm missed the measured one by 4 percentage points in the median, but by 19 to 28 in copper, TiN and AuAl₂, and in an earlier test by 38 in VN."}, "notes": ["The spectrum is that of independent particles, without local fields or spin–orbit coupling. The free electrons' damping isn't calculated, but taken as 0.1 eV. The transitions between bands are smeared by 0.1 eV, and their lifetimes, which would smooth peaks and dips, are left out.", "A reflectance is a flat surface's at normal incidence, and the colour is that of its mirror reflection in daylight. They and ε are means over polarisations. The film is free-standing and has that mean ε, and the sunlight is AM1.5G. The sphere is far smaller than the wavelength, and a value for a range is a mean over photon energy.", "The lowest plasmon is taken as the first energy at which ε₁ rises through zero with an ε₂ under 2, or under 5 if that zero is sharp. The strongest peak of energy loss can lie far higher."], "structure": {"cell": {"a": 5.301, "c": 28.713}, "sites": [["Ba", "2a", 0, 0, 0], ["Ba", "4e", 0, 0, 0.1986], ["Ba", "8g", 0, 0.5, 0.0915], ["Bi", "4e", 0, 0, 0.3222], ["As", "2b", 0, 0, 0.5], ["O", "4e", 0, 0, 0.0928]], "relaxed_in": "r²SCAN+rVV10", "starting_structure": "a calculated one from the Alexandria database"}, "values": {"unscreened_plasma_energy_of_free_electrons_eV": 1.85, "least_unscreened_plasma_energy_over_polarisations_eV": 1.19, "polarisation_of_plasmon_and_onset": "across c", "lowest_plasmon_eV": 0.96, "interband_onset_eV": null, "width_of_clear_window_above_plasmon_eV": 0.0, "reflectance_percent": {"450 nm": 33, "550 nm": 33, "633 nm": 29, "650 nm": 28}, "permittivity_at_633_nm": {"ε1": 9.4, "ε2": 4.4}, "interband_ε2": {"0.5 eV": 9.3, "0.75 eV": 4.2, "1 eV": 3.0, "1.25 eV": 1.8, "1.5 eV": 1.2, "2 eV": 4.6, "3 eV": 8.5, "5 eV": 5.8}, "colour_CIELAB": {"L*": 63, "a*": -4, "b*": -1, "C*": 4}, "sunlight_absorbed_by_an_opaque_piece_percent": 70, "daylight_through_a_10_nm_film_percent": 49, "width_of_hyperbolic_range_eV": 0.15, "absorption_of_a_small_sphere_in_water_um2_per_um3": {"400 to 700 nm": 11, "700 to 1350 nm": 4.4}, "mean_interband_ε2_from_800_to_2500_nm": 3.1}, "ground_state": {"method": "r²SCAN+rVV10", "program": "dft", "energy_above_hull_meV_per_atom": 51, "magnetic_order": "none"}, "notes_on_the_results": {"notes": ["The free electrons' plasma energy is 1.85 eV (2.1 across c and 1.2 along c). The plasmon is given for light polarised across c, where the crystal conducts best. With the transitions between bands, the lowest plasmon lies at 0.96 eV, where that polarisation's ε₁ rises through zero and ε₂, with the free electrons' part, is 1.8. By axis, the lowest plasmons are: 0.96 eV across c and none under 8 eV (a zero at 0.39 eV is too damped) along c.", "Up to 8 eV, the mean ε₂ of the transitions between bands has a local peak of 9.4 at 3.8 eV. For light polarised across c, the ε₂ of the transitions between bands is already over 1 at 0.3 eV, the lowest energy that is looked at, so no onset is given. It is over 1 at the plasmon, so no clear window, in which it would stay under 1, opens there.", "At 633 nm, depending on the polarisation, it reflects 27% across c and 31% along c, a contrast of 4 points.", "Between 0.5 and 5 eV, a small sphere of it in water absorbs with its most prominent peak at 0.85 eV, where its cross-section for each volume is 25 μm² per μm³ and ε is −3.0 + 2.5i for the polarisation that absorbs most. By 5 eV that cross-section has risen further, to 65. The sphere's plasmon needs ε₁ near −3.5 and a small ε₂.", "From 0.60 eV to 0.75 eV the crystal is hyperbolic: ε₁ is negative for one polarisation and positive for another, and in both larger in size than ε₂. The loss matters least at 0.68 eV, where ε is −9.7 + 4.6i across c and 7.9 + 6.0i along c. Its lower end is set by the positive ε₁, and just beyond it ε is 5.0 + 5.5i along c. Its upper end is set by the positive ε₁, and just beyond it ε is 7.7 + 8.0i along c.", "The remaining notes are on the crystal's structure and ground state.", "The ground state's Fermi level lies about 0.7 eV above a gap of about 0.8 eV, with 1 electron between them for every 12 atoms."]}, "run_times": {"this_property": ["r²SCAN+rVV10 single point with independent-particle optics (12 atoms, 144 k-points, 211 bands, k·p interpolation between the k-points): 71 s on 4 vCPUs (AMD EPYC)."]}}